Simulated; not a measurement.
{"what": "Modifying a surface, as before an etch: O replaced by 2 F, on fluorinated anatase TiO₂(101), with 5.2 terminal F and 5.2 bridging F per nm²", "coverage": "1 exchange in the cell, which is 0.9 per nm², or 1/6 for each (1×1) cell of the unreconstructed face", "series": "The coverage changes, through 1, 2, 3, 4 and 6 in the cell.", "method": "Plane-wave PAW DFT in our DFT code, with a smooth cutoff centred on 570 eV, a Γ-centred 2×2 mesh, a dipole correction, and Gaussian smearing of 0.02 eV, extrapolated to zero. Slabs and gases were relaxed in r²SCAN+rVV10. RPBE, rev-vdW-DF2 and HSE06 are single points on the r²SCAN+rVV10 structures and lattice, and of those only rev-vdW-DF2 has dispersion. The cell keeps the untreated lattice, so a modified layer can be strained. Energies have no zero-point, thermal or spin–orbit terms, and none is a barrier. Each slab's energy had a search for lower electronic states, spin-polarised ones included (a lighter one in HSE06). Each gas is the lowest of a few shapes, in each functional's own lowest spin, which needn't be the measured ground state.", "starting_surface": "Ti₄₈F₂₄O₈₄, over 116.0 Å². The slab was cut from the bulk crystal, with 4 corrugated layers, of which the lowest is held. Some of the top layer's O were each exchanged for two F, at places that were sought with the learned potential PET-MAD and ranked in r²SCAN+rVV10. Its back has the same ending, which is held too.", "search": "Basin hopping with short anneals, on the learned potentials PET-MAD-XS and PET-MAD-S (1.6), which have no spin, tried 4,999 structures, with the added atoms on the surface, in its bonds and beneath it. The surface's own atoms could move, but none was added or lost beyond the exchange, which fixes only the net composition. A structure didn't count if a molecule had come off, if two like added atoms had bonded, if one lay among the held atoms, or if it stood over 6 Å above the starting top. DFT calculated 16 of them and relaxed 14, with PET-MAD-S choosing the optimiser's steps. The lowest in this cell needn't be the real surface's form, nor one that it can reach.", "known_errors": "This surface's values haven't been checked against measurements. On elemental metals, r²SCAN+rVV10 overbound 14 measured adatoms by a mean 12% of their bonds (0.41 eV), and RPBE erred by 5%. Against nine measured enthalpies of reactions among main-group gases, the bare electronic energies were off by a mean 2% (0.16 eV) in r²SCAN+rVV10, 8% in RPBE, 5% in rev-vdW-DF2 and 2% in HSE06. Against four of tungsten's fluorides, which also lack spin–orbit coupling, r²SCAN+rVV10 overbound by a mean 7% (0.9 eV). Removal energies haven't been checked against measurements, and aren't etch rates. They can jump by several eV between coverages, with how well the hole heals. Of about 1,600 whose remaining atoms another calculation also reached, a fifth were over 10% lower with the rest in its lowest known form. RPBE's removal energies can be far below the others'. In one test each on Si, TiN and HfO₂, relaxing the slabs in RPBE at its own volume raised them by 1, 5 and 19% (up to 0.65 eV), which closed under a fifth of that difference. A second search, twice as hard and from another seed, ended over 0.05 eV a cell above or below the first in 3 of 78 plain overlayers, and in 33 of 76 rebuilt layers. Those 33 differed by a median 3% of the mean reaction energy (0.04 eV), and four by over 10%. On the same structures and one k-point, VASP differed from our DFT code by a mean 0.7% in both 173 reaction energies (0.01 eV) and 100 removal energies (0.03 eV). Lower structures can still have been missed. A rebuilt layer's shift of levels depends on the structure that its search ended in, which all the methods share. In 76 such layers a second search moved it by a mean 22% (0.24 eV) in r²SCAN+rVV10, and by up to 2 eV, with a change of sign. It moved 78 plain overlayers' shifts by a mean 4%, and seven of those by 0.05 to 0.5 eV.", "lowest_structure_in_r²SCAN+rVV10": "Back bonds broken in the cell, besides those of the atoms that were exchanged: 3. Added atoms that lie beneath a neighbour: 0. Atoms other than H, N, O, S and halogens that lie over 1.2 Å from the starting places that they best match: 1 Ti (up to 4.7 Å; 1 lifted by over 1.5 Å, and at most 2.1). New bonds among the surface's own atoms: 1 Ti–O.", "reaction_energies_eV (negative is downhill)": [{"reaction": "O(surface) + 2 HF(g) → 2 F(surface) + H₂O(g)", "mean_from_the_starting_surface": {"r²SCAN+rVV10": -0.28, "RPBE": -0.33, "rev-vdW-DF2": -0.2, "HSE06": -0.19}, "methods_on_its_sign": "they agree"}, {"reaction": "O(surface) + F₂(g) → 2 F(surface) + 1/2 O₂(g)", "mean_from_the_starting_surface": {"r²SCAN+rVV10": -3.42, "RPBE": -3.37, "rev-vdW-DF2": -3.2, "HSE06": -3.39}, "methods_on_its_sign": "they agree"}], "taking_off_an_atom": {"about": "The energy to take one atom of the surface into the gas, alone or with ligands from within 5 Å. PET-MAD-S ranked up to 12 unlike atoms that have enough within that reach, mostly with only their own and the nearest others, and DFT relaxed what the easiest of those left behind. That had no further search, so each value is an upper bound on its reaction's energy in this cell. A lone atom was taken from a modified site. Bonds and moves are net changes, since a like atom can drop into the hole. Only these products were tried.", "from_this_surface": [{"leaves_as": "TiF₄(g)", "its_unpaired_electrons_in_r²SCAN+rVV10": 0, "energy_eV": {"r²SCAN+rVV10": 2.11, "RPBE": 0.31, "rev-vdW-DF2": 1.54, "HSE06": 1.35}, "methods_on_the_sign": "they agree", "bonds_cut": {"Ti–O": 1, "Ti–F": 3}, "its_ligands": "It had 4 of its 4 ligands already.", "atoms_tried": 3, "largest_move_of_the_rest_Å": 0.42}]}, "the_modified_layer": {"about": "All in r²SCAN+rVV10, as means over each group. For the surface's own atoms, two numbers are the values before and after the modification. Bonds are judged by distance. A back bond joins two of the starting surface's atoms, other than H and terminal groups, and counts as broken once it's 25% longer or another atom has gone into it. ICOHP (more negative for a stronger covalent bond, and not a bond energy) and the bond order ICOBI come from our DFT code's own, still provisional projection, and compare only between bonds of the same elements. Bader's charges are left out where their basins are in doubt. Löwdin's depend on the projection, and show only trends. The starting surface already has atoms like the added ones, so which count as added, here and in the structure, goes only by matching their places, and differs from the net change. That also counts any contact that has only slipped across our limit for a bond, with hardly a move.", "added_atoms": [{"atoms": "1 F, bonded to 1 Ti", "height_over_those_Å": 0.72, "Bader_charge_e": -0.57, "Löwdin_charge_e": -0.35, "F–Ti": {"length_Å": 1.743, "ICOHP_eV": -6.46, "ICOBI": 1.0}}, {"atoms": "1 F, bonded to 2 Ti", "height_over_those_Å": 0.15, "Bader_charge_e": -0.73, "Löwdin_charge_e": -0.48, "F–Ti": {"length_Å": 1.953, "ICOHP_eV": -3.45, "ICOBI": 0.39}}], "net_change_in_the_count_of_F_atoms, by_their_bonds_to_atoms_other_than_H": {"F with 1": -1, "F with 2": 3}, "lowest_and_highest_added_atom_over_the_starting_top_Å": [-2.54, 1.1], "mean_distance_to_the_nearest_like_added_atom_Å": {"F": 4.23}, "the_surface's_atoms": [{"atoms": "2 Ti, bonded to 1 F of the added atoms", "rise_Å": 0.08, "Bader_charge_e": [2.38, 2.37], "change_of_Löwdin_charge_e": 0.01, "back_bonds_an_atom": {"before": 6.0, "kept": 5.0, "lost_in_the_exchange": 1.0}, "kept_back_bonds": {"to": "F, O", "length_Å": [1.944, 1.952], "ICOHP_eV": [-4.15, -4.37], "ICOBI": [0.604, 0.66]}}, {"atoms": "1 lifted Ti, bonded to 1 F of the added atoms", "rise_Å": 2.07, "Bader_charge_e": [2.42, 2.47], "change_of_Löwdin_charge_e": 0.11, "back_bonds_an_atom": {"before": 5.0, "kept": 1.0, "broken": 3.0, "lost_in_the_exchange": 1.0, "new": {"O": 1.0}}, "kept_back_bonds": {"to": "F", "length_Å": [1.992, 2.079], "ICOHP_eV": [-3.18, -2.44], "ICOBI": [0.39, 0.29]}}], "broken_back_bonds_in_the_cell": 3}, "levels_eV": {"about": "The edges are the highest filled and lowest empty levels on the mesh, from the vacuum over the top face. The whole slab's are often states of its untreated back, so the upper half's take only levels with a third or more of their weight above about the starting slab's middle, and can jump by 1 eV or more as a level crosses that share. They are a thin slab's, which may be surface states, and aren't the bulk's ionisation energy or electron affinity.", "edges": {"r²SCAN+rVV10": {"before": {"whole_slab": [-9.61, -6.77], "upper_half": [-9.61, -6.77]}, "after": {"whole_slab": [-9.35, -6.51], "upper_half": [-9.35, -6.51]}}, "HSE06": {"before": {"whole_slab": [-10.49, -6.5], "upper_half": [-10.49, -6.5]}, "after": {"whole_slab": [-10.19, -6.22], "upper_half": [-10.19, -6.22]}}}, "rise_of_the_vacuum_level_over_the_held_atoms'_potential": {"r²SCAN+rVV10": -0.28, "RPBE": -0.25, "rev-vdW-DF2": -0.25, "HSE06": -0.31}}, "other_structures": {"others_that_r²SCAN+rVV10_relaxed_to_within_0.01_to_0.2_eV_a_cell": 1, "some_with_other_sites_or_bonds (which needn't be the next lowest)": [{"r²SCAN+rVV10_energy_above_this_one_eV_a_cell": 0.24, "added_atoms": "1 F bonded to 1 Ti; 1 F bonded to 2 Ti. Broken bonds of the surface's own: 0."}]}, "structure": {"about": "Relaxed in r²SCAN+rVV10, in Cartesian Å, and without its 96 deepest atoms.", "cell": [[11.325, 0.0, 0.0], [0.0, 10.247, 0.0], [0.0, 0.0, 35.0]], "added": ["F 1.88 6.87 18.12", "F 1.88 9.04 14.49"], "others": ["F 1.88 4.22 18.77", "Ti 1.88 5.28 17.40", "F 7.54 5.69 17.04", "F 9.38 0.58 17.01", "F 5.72 0.57 17.01", "F 3.72 5.45 16.98", "F 0.03 5.46 16.98", "F 1.87 3.57 16.22", "F 7.54 8.01 15.91", "F 5.61 2.91 15.90", "F 9.47 2.91 15.90", "F 3.85 8.00 15.89", "F 11.24 8.01 15.89", "O 1.88 5.96 15.35", "Ti 7.54 6.12 15.34", "Ti 5.64 1.00 15.32", "Ti 9.45 1.00 15.32", "O 5.65 5.83 15.08", "O 9.43 5.83 15.08", "Ti 3.80 6.21 15.07", "Ti 11.28 6.21 15.07", "O 3.83 0.65 15.01", "O 11.26 0.66 15.01", "O 7.54 0.69 14.97", "O 9.41 9.40 14.50", "O 7.54 4.34 14.50", "O 5.67 9.39 14.50", "O 3.74 4.39 14.41", "O 0.01 4.40 14.40", "Ti 3.81 9.27 14.34", "Ti 11.27 9.27 14.34", "Ti 1.88 3.83 14.29", "Ti 7.54 9.12 14.26", "Ti 5.65 3.99 14.25", "Ti 9.43 3.99 14.25", "O 1.88 2.21 13.62", "O 7.54 7.25 13.60", "O 5.66 2.18 13.60", "O 9.42 2.18 13.60", "O 3.76 7.19 13.56", "O 11.32 7.19 13.56", "O 3.74 9.45 12.45", "O 0.01 9.45 12.45", "O 1.88 4.37 12.43", "O 5.67 4.34 12.42", "O 7.54 9.44 12.42", "O 9.41 4.34 12.42", "Ti 1.88 2.49 11.76", "Ti 7.54 7.56 11.76", "Ti 5.66 2.45 11.73", "Ti 9.42 2.45 11.73", "Ti 3.76 7.60 11.69", "Ti 11.32 7.60 11.69", "O 3.77 2.12 11.55", "O 11.32 2.12 11.55", "O 7.54 2.11 11.53", "O 5.65 7.24 11.53", "O 9.43 7.24 11.53", "O 1.88 7.25 11.51"]}, "run_times": ["r²SCAN+rVV10 relaxation of the starting surface in our DFT code, with other functionals' single points (156 atoms): 939 s on 16 vCPUs (AMD EPYC).", "r²SCAN+rVV10 relaxations of a gas in our DFT code, with other functionals' single points, 5 runs (2 to 5 atoms): 143 to 1,851 s each on 8 vCPUs (AMD EPYC).", "relaxations with the treatment undone, on the learned potential PET-MAD-S (1.6): 169 s on 16 vCPUs (Intel Xeon).", "HSE06 single points in our DFT code, from r²SCAN+rVV10's states, 2 runs (156 to 157 atoms): 67 to 108 s each on one H100.", "basin hopping on the learned potentials PET-MAD-XS and PET-MAD-S (1.6), 2 runs (157 atoms): 2,269 to 3,029 s each on 16 vCPUs (Intel Xeon).", "r²SCAN+rVV10 relaxations of a coverage's candidates in our DFT code, with other functionals' single points (157 atoms): 3,671 s on 16 vCPUs (AMD EPYC).", "r²SCAN+rVV10 relaxations of the surfaces that products leave behind, in our DFT code, with other functionals' single points (152 atoms): 1,773 s on 16 vCPUs (Intel Xeon)."]}